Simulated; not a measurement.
{"formula": "BaSr3P2Br2", "space_group": "Cm", "property": "relaxed structure and formation energy", "method": {"name": "r²SCAN+rVV10", "program": "dft"}, "notes": ["A learned potential took the relaxation's first steps, and DFT finished it. No distortion of lower symmetry was looked for, except any that an order of spins or orbitals brings, so the crystal may be unstable against one.", "The hull is built from a list of measured and predicted phases of these elements, in the same method. Most of those were relaxed by a learned potential and then loosely by DFT, which in a few left the potential's cell as it was.", "A label such as Sr1 counts that element's sites, in the structure's order.", "Our list of phases has no other structure of this formula, so none was compared.", "The gap in r²SCAN+rVV10 is typically 20 to 30% too narrow, by our tests."], "structure": {"cell": {"a": 15.112, "b": 4.501, "c": 7.807, "beta": 99.96}, "sites": [["Ba", "2a", 0, 0, 0], ["Sr", "2a", 0.2174, 0, 0.7382], ["Sr", "2a", 0.5089, 0, 0.5046], ["Sr", "2a", 0.7144, 0, 0.2407], ["P", "2a", 0.1117, 0, 0.3754], ["P", "2a", 0.6153, 0, 0.8688], ["Br", "2a", 0.3542, 0, 0.1338], ["Br", "2a", 0.8589, 0, 0.6072]], "relaxed_in": "r²SCAN+rVV10", "before_relaxation": {"source": "a calculated one, made by putting other elements into a structure from the Materials Project or the Crystallography Open Database and relaxing it with the learned potential PET-OMat", "space_group": "Cm", "cell": {"a": 15.463, "b": 4.535, "c": 7.86, "beta": 99.66}, "sites": [["Ba", "2a", 0, 0, 0], ["Sr", "2a", 0.2133, 0, 0.7366], ["Sr", "2a", 0.5093, 0, 0.5058], ["Sr", "2a", 0.7106, 0, 0.2396], ["P", "2a", 0.1097, 0, 0.3752], ["P", "2a", 0.6135, 0, 0.8682], ["Br", "2a", 0.3517, 0, 0.1311], ["Br", "2a", 0.8563, 0, 0.6088]]}}, "values": {"formation_energy_eV_per_atom": -1.829, "energy_above_hull_meV_per_atom": 7, "cohesive_energy_eV_per_atom": 4.09, "band_gap_eV": 1.66, "gap_is_direct": false, "least_direct_gap_eV": 1.71, "density_g_per_cm3": 3.95, "volume_Å3_per_atom": 32.69, "magnetic_order": "none", "dimensions_of_bonding": 3, "is_polar": true, "nearest_neighbours_Å": {"Sr–P": 3.0, "Ba–P": 3.12, "Sr–Br": 3.28}, "neighbours": {"Ba": "3 P (1 at 3.12 and 2 at 3.13 Å) and 3 Br (1 at 3.42 and 2 at 3.44 Å) [BaP₃Br₃ octahedron, angles 82 to 94°]", "Sr1, Sr2 and Sr3": "3 P at 3.00 to 3.03 Å and 3 Br at 3.28 to 3.41 Å [SrP₃Br₃ octahedron, angles 79 to 98°]", "P1": "5 Sr (1 at 3.00, 2 at 3.01 and 2 at 3.02 Å) and 1 Ba at 3.12 Å", "P2": "4 Sr (2 at 3.00, 1 at 3.01 and 1 at 3.03 Å) and 2 Ba at 3.13 Å", "Br1": "4 Sr (2 at 3.29, 1 at 3.39 and 1 at 3.41 Å) and 2 Ba at 3.44 Å", "Br2": "5 Sr (1 at 3.28, 2 at 3.38 and 2 at 3.39 Å) and 1 Ba at 3.42 Å"}, "lowest_mixture_of_other_formulas": [{"formula": "Sr2PBr", "space_group": "R-3m", "share_of_atoms": 0.75, "formation_energy_eV_per_atom": -1.83, "structure_is_from": "Alexandria"}, {"formula": "Ba2PBr", "space_group": "R-3m", "share_of_atoms": 0.25, "formation_energy_eV_per_atom": -1.852, "structure_is_by_analogy": true}], "energy_above_that_mixture_meV_per_atom": 7}, "notes_on_the_results": {"notes": ["Through its 3 P and 3 Br, Ba shares edges with 2 Ba and 10 Sr, and corners with 6 Sr. Through their 3 P and 3 Br, Sr1 and Sr3 each share edges with 3 Ba and 9 Sr, and corners with 3 Ba and 3 Sr (Sr–Br/P–Sr 174 to 179°). Through its 3 P and 3 Br, Sr2 shares edges with 4 Ba and 8 Sr, and corners with 6 Sr (Sr–P/Br–Sr 174 to 179°).", "The formation energy is relative to bcc Ba, fcc Sr (ferromagnetic in r²SCAN+rVV10, unlike the real metal; the moments lower that metal by about 8 meV per Sr atom), black P (measured enthalpies usually start from red P or else from white P, which lies higher) and solid Br₂.", "No moments survive from a start with parallel spins.", "The band gap is indirect, from Γ to the zone-boundary point k = (1, 0, 0). The least direct gap lies at the zone-boundary point k = (0.5, 0.5, −0.5). Here k is in the reciprocal axes of the conventional cell."], "on_the_method": {"known_error": "On compounds with a large volume per atom in our tests, it missed measured formation enthalpies by 0.06 eV per atom and volumes by 1.7% on average. Its competing phases and elements may have used any of our builds. Put on one zero, their energies agreed within 0.13 meV per atom in nine of ten, but about one magnetic run in fifty ended in another state."}}, "run_times": {"relaxation_and_ground_state": ["r²SCAN+rVV10 single point, 2 runs (8 atoms): 11 s (128 k-points) and 22 s (36 k-points, spin-polarised) on 4 vCPUs.", "r²SCAN+rVV10 relaxation (8 atoms, 36 k-points, 5 steps): 11 s on 4 vCPUs (AMD EPYC).", "r²SCAN+rVV10 single point with band energies (8 atoms, 36 k-points, bands at 100 k-points): 9 s on 16 vCPUs (AMD EPYC).", "r²SCAN+rVV10 single point with band energies, 2 runs (8 atoms, 36 k-points): 9 s (bands at 17 k-points) and 13 s (bands at 58 k-points) on 4 vCPUs (AMD EPYC).", "Together these used 6.8 vCPU-minutes."]}}